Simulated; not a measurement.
{"formula": "Tl4UO2(PO4)2", "space_group": "P4_2/nmc", "property": "electric field gradients and quadrupole couplings", "method": {"name": "r²SCAN", "program": "dft", "known_error": "In our tests on 74 crystals, 83 quadrupole couplings of various elements lay typically 10% from the measured ones, and within 25% four times in five, though small ones can be far off."}, "notes": ["The gradients are for atoms at rest. Vzz is the tensor's principal value of largest size. A coupling is the size of eQVzz/h, for the isotope's tabulated quadrupole moment Q (Stone, IAEA, INDC(NDS)-0833, 2021). A site's number counts its element's sites in the structure's order. The gradients are calculated with harder PAW data than usual, which can change the gradients at elements other than U by about a tenth.", "Spin–orbit coupling is left out, which can move the gradients at and beside Tl and U. In our tests it moved some heavy elements' by next to nothing, and Bi's in Bi₂Se₃ by over half.", "The remaining notes are on the crystal's structure and ground state.", "Where empty 5f levels set the gap, that in r²SCAN can be far narrower than a hybrid functional's, and we haven't tested it against measurement.", "With spin–orbit coupling a gap in r²SCAN is usually too narrow, so it needn't be nearer the real one than the gap without."], "caution": "Some of these results are doubtful; see the notes after them.", "values": {"sites": {"Tl": {"Vzz_1e21_V_per_m2": 2.0, "asymmetry": 0.1}, "U": {"Vzz_1e21_V_per_m2": 83.6, "asymmetry": 0.0, "Vzz_axis": "along c (towards a neighbouring O)"}, "P": {"Vzz_1e21_V_per_m2": -2.78, "asymmetry": 0.94}, "O1": {"Vzz_1e21_V_per_m2": 1.71, "asymmetry": 0.59, "isotope": "17O", "quadrupole_coupling_size_MHz": 1.06, "highest_NQR_line_MHz": 0.3}, "O2": {"Vzz_1e21_V_per_m2": 7.57, "asymmetry": 0.12, "isotope": "17O", "quadrupole_coupling_size_MHz": 4.69, "highest_NQR_line_MHz": 1.4}, "O3": {"Vzz_1e21_V_per_m2": 8.29, "asymmetry": 0.07, "isotope": "17O", "quadrupole_coupling_size_MHz": 5.13, "highest_NQR_line_MHz": 1.54}}}, "structure": {"origin_choice": 2, "cell": {"a": 6.939, "c": 12.388}, "sites": [["Tl", "8g", 0.25, 0.0008, 0.5772], ["U", "2a", 0.75, 0.25, 0.75], ["P", "4d", 0.25, 0.25, 0.3335], ["O", "4c", 0.75, 0.25, 0.6021], ["O", "8g", 0.25, 0.068, 0.9027], ["O", "8g", 0.25, 0.0736, 0.2543]], "relaxed_in": "r²SCAN", "starting_structure": "a guess, made by putting other elements into another crystal's structure, and relaxing or resizing it with learned potentials"}, "ground_state": {"method": "r²SCAN", "program": "dft", "energy_above_hull_meV_per_atom": 0, "magnetic_order": "none"}, "notes_on_the_results": {"notes": ["Where the asymmetry is near 1, Vzz's sign and axis say little.", "The remaining notes are on the crystal's structure and ground state.", "The ground state's band edges weren't searched for again with spin–orbit coupling, so its gap with that may be too wide."]}, "run_times": {"this_property": ["r²SCAN single point with electric field gradients (34 atoms, 64 k-points, 800 eV cutoff): 85 s on 16 vCPUs (Intel Xeon)."]}}